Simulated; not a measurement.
{"formula": "TiMoF6", "space_group": "C2/m", "property": "band gap", "method": {"name": "HSE06, without phonons or spin–orbit coupling", "program": "dft", "known_error": "In our tests on 44 magnetic insulators of 3d metals, HSE06 missed the measured gap, mostly an edge of absorption, by 0.7 eV on average, and was usually too wide."}, "notes": ["Whether the gap is direct is judged in the zone of the magnetic cell, which is twice as large as the crystal's primitive cell and folds its bands.", "Excitations within a partly filled d shell can absorb light far below this gap.", "An atomic sphere holds only a third to three quarters of a 4d or 5d ion's spin.", "The remaining notes are on the crystal's structure and ground state.", "The gap in r²SCAN+U may be too narrow, but a U on Mo or W can also open a gap in a crystal that is really a metal.", "r²SCAN+U can choose the wrong magnetic order, or give one to a crystal that really has none.", "With a U, an order of the d orbitals can distort a crystal far more than it really does."], "caution": "The crystal's structure or ground state is in some doubt; see the notes after the results.", "values": {"band_gap_eV": 3.08, "gap_type": "direct", "least_direct_gap_eV": 3.08, "sizes_of_the_largest_moments_within_atomic_spheres_μB": {"Mo": 1.74, "Ti": 0.71}}, "structure": {"cell": {"a": 7.855, "b": 8.085, "c": 5.58, "beta": 134.69}, "sites": [["Ti", "2a", 0, 0, 0], ["Mo", "2b", 0, 0.5, 0], ["F", "4g", 0, 0.2465, 0], ["F", "4i", 0.1902, 0, 0.8986], ["F", "4i", 0.297, 0, 0.4927]], "relaxed_in": "r²SCAN+U (U = 1.4 eV on Ti and 2.7 eV on Mo)", "starting_structure": "a calculated one from the Open Quantum Materials Database"}, "ground_state": {"method": "r²SCAN+U", "program": "dft", "energy_above_hull_meV_per_atom": 15, "band_gap_eV": 1.88, "magnetic_order": "antiferromagnetic", "kind_of_order_is_decided_in_this_method": false}, "notes_on_the_results": {"notes": ["The remaining notes are on the crystal's structure and ground state.", "The crystal's relaxation began in space group Fm-3m with 8 atoms in the primitive cell, and didn't keep that symmetry.", "The magnetic order is undecided, since the order that was lowest in rougher runs has no final run on this structure.", "The pattern of the opposed spins is in doubt, since the order that was lowest in rougher runs seems to lack a change of structure by which the ground state gained."]}, "run_times": {"this_property": ["HSE06 single point with band energies (16 atoms, 30 k-points, bands at 6 k-points, spin-polarised): 47 s on 16 vCPUs (AMD EPYC)."]}}